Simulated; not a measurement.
{"formula": "Fe4O5", "space_group": "Cmc2_1", "property": "relaxed structure and ground state", "method": {"name": "PBEsol", "program": "dft", "in_general": "The crystal is relaxed with density functional theory in a plane-wave PAW code, using PBEsol, a GGA functional, with spin. DFT starts from a learned potential's guess (PET-MAD or PET-OMat) where that lies near the starting structure, and from the starting structure too where the guess goes far. A few collinear magnetic orders are tried wherever a moment survives, and the relaxation keeps the starting symmetry unless such an order lowers it. All this is at 0 K, for perfectly ordered crystals, without zero-point energy, spin–orbit coupling, a Hubbard U or long-range dispersion forces.", "caveats": ["The ground state's runs didn't search the filling of the open d or f shell, so a state of lower energy, perhaps with a gap, may have been missed."]}, "caution": "Some of these results are doubtful; see the notes after them.", "structure": {"cell": {"a": 2.769, "b": 9.824, "c": 12.49}, "sites": [["Fe", "4a", 0, 0.0038, 0], ["Fe", "4a", 0, 0.2362, 0.1303], ["Fe", "4a", 0, 0.2509, 0.8724], ["Fe", "4a", 0, 0.491, 0.251], ["O", "4a", 0, 0.1269, 0.3014], ["O", "4a", 0, 0.1546, 0.7162], ["O", "4a", 0, 0.347, 0.0029], ["O", "4a", 0, 0.4001, 0.4004], ["O", "4a", 0, 0.4185, 0.6137]], "relaxed_in": "PBEsol", "starting_structure": "a measured one from the Crystallography Open Database", "before_relaxation": {"space_group": "Cmcm", "cell": {"a": 2.896, "b": 9.822, "c": 12.581}, "sites": [["Fe", "4a", 0, 0, 0], ["Fe", "4c", 0, 0.4925, 0.25], ["Fe", "8f", 0, 0.2657, 0.616], ["O", "4c", 0, 0.8236, 0.25], ["O", "8f", 0, 0.0894, 0.1423], ["O", "8f", 0, 0.354, 0.0374]]}}, "values": {"volume_Å3_per_atom": 9.44, "density_g_per_cm3": 5.93, "formation_energy_eV_per_atom": -1.11, "band_gap_eV": 0.0, "magnetic_order": "antiferromagnetic", "net_spin_moment_μB_per_formula_unit": 0.0, "largest_atomic_spin_moment_μB": 3.33}, "measured": ["Measured at an unlisted temperature, in space group Cmcm: a = 2.896 Å, b = 9.822 Å and c = 12.581 Å (Guignard and Crichton, Mineralogical Magazine 78, 361, 2014; COD 9017651). The relaxed volume is 5.1% smaller. The relaxed crystal is less symmetric than the measured one: its cell's shape differs by strains of up to 2.8%, and its atoms are displaced by up to 0.23 Å."], "notes_on_the_results": {"notes": ["Relaxed Fe₄O₅: space group Cmc2_1, 18 atoms in the primitive cell, 9.44 Å³ per atom, 5.93 g/cm³", "The crystal began in space group Cmcm with 18 atoms in the primitive cell, and lost some of that symmetry.", "Neighbours: Fe1 has 7 O (6 at 2.07 to 2.13 and 1 at 2.79 Å) and 3 Fe (2 at 2.77 and 1 at 2.80 Å) [1 more O at 3.12 Å]. Fe2 has 6 O (5 at 1.93 to 2.07 and 1 at 2.39 Å) and 3 Fe (2 at 2.77 and 1 at 2.80 Å) [FeO₆ octahedron, uneven bonds, angles 76 to 109°]. Fe3 and Fe4 have 6 O at 1.88 to 2.17 Å [FeO₆ octahedron, uneven bonds, angles 81 to 102°]. O1 has 6 Fe (4 at 2.02 to 2.04, 1 at 2.39 and 1 at 2.79 Å). O2, O4 and O5 have 5 Fe at 1.93 to 2.17 Å. O3 has 4 Fe (1 at 1.88, 1 at 1.93 and 2 at 2.07 Å).", "Formation energy: −1.110 eV per atom, from hcp Fe (space group P6_3/mmc, antiferromagnetic in PBEsol, unlike the real metal; PBEsol puts this form 37 meV per atom lower than bcc Fe) and O₂ molecules.", "Magnetism: antiferromagnetic, with no net moment. Spins are parallel out to 2.80 Å, and opposed in all of the Fe1–Fe3 pairs at 2.90 Å and in all of the Fe2–Fe4 pairs at 2.92 Å. The pairs that O bridges at over 140° are Fe–O–Fe at 3.94 Å (140°), all parallel; and Fe–O–Fe at 4.02 Å (151 to 159°) and 4.05 Å (172°), all opposed. The moments within atomic spheres, whose radii are about 0.4 of each atom's shortest bond and so grow with it, are Fe4 ±3.25, Fe1 ±3.33, Fe3 ±3.22, Fe2 ±3.19, O3 ±0.09, O4 ±0.03, O5 ±0.15 μB.", "This is the lowest state found from 54 collinear starts. On the structure relaxed from parallel spins, rougher runs with fewer k-points give the states these energies in meV per Fe, by the share of Fe–Fe pairs that are opposed: this order (1/6 at 2.81 Å, half at 3.97 Å, all at 4.01 Å, half at 5.36 Å, none at 5.39 Å, 3/4 at 6.31 Å, all at 6.35 Å and none at 6.37 Å), −161; 1/6 at 2.81 Å, half at 3.97 Å, all at 4.01 Å, half at 5.36 Å, none at 5.39 Å, 3/4 at 6.31 Å, half at 6.35 Å and none at 6.37 Å, −159; 2/3 at 2.81 Å, all at 3.97 Å, all at 4.01 Å, all at 5.36 Å, none at 5.39 Å, half at 6.31 Å, half at 6.35 Å and half at 6.37 Å, −155; 1/4 at 2.81 Å, 3/4 at 3.97 Å, 3/4 at 4.01 Å, 3/4 at 5.36 Å, 1/4 at 5.39 Å, 5/8 at 6.31 Å, half at 6.35 Å and half at 6.37 Å, −149; parallel, 0. With each relaxed and with the full k-points, this state lies 207 meV per Fe below parallel spins. The list leaves out further states, from −148 up.", "By our own fit to the orders' energies, the couplings compete. So a non-collinear order, which this search leaves out, may be lower on the undistorted crystal, although this order's distortion can make up for that.", "Band gap (PBEsol): none, so it is a metal. The density of states at the Fermi level, averaged over about 0.1 eV, is 0.38 per eV per atom."], "on_the_method": {"caveats": ["By our own fit to the orders' energies, the couplings compete. So a non-collinear order, which this search leaves out, may be lower on the undistorted crystal, although this order's distortion can make up for that."]}}, "run_times": {"this_calculation": ["PBEsol single point, 48 runs (18 atoms): from 16 s to 56 s (both of those: 120 k-points, spin-polarised, light settings) on 4 vCPUs, summing to 25 min.", "PBEsol single point, 14 runs (spin-polarised): from 9 s to 36 s (both of those: 36 atoms, 90 k-points, light settings) on 16 vCPUs, summing to 4.4 min.", "PBEsol relaxation, 7 runs (spin-polarised): from 25 s to 1.8 min (both of those: 18 atoms, 324 k-points, 7 steps) on 16 vCPUs, summing to 5.8 min.", "PBEsol single point with band energies (18 atoms, 576 k-points, bands at 341 k-points, spin-polarised): 57 s on 16 vCPUs (AMD EPYC).", "Together these used 4.6 vCPU-hours."]}}